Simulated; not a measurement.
{"formula": "Na3UNp2N6", "space_group": "C2/m", "property": "relaxed structure and formation energy", "method": {"name": "r²SCAN", "program": "dft", "known_error": "On compounds of Pa to Cm in our tests, with or without rVV10, it missed over 50 measured formation enthalpies by 0.07 to 0.08 eV per atom and 147 volumes by 2.2% on average. Its competing phases and elements may have used any of our builds."}, "notes": ["A learned potential took the relaxation's first steps, and DFT finished it. No distortion of lower symmetry was looked for, except any that an order of spins or orbitals brings, so the crystal may be unstable against one.", "The values with spin–orbit coupling rest on a further run, with no atom moved and the spins started along c. All the others leave it out. With Pa to Cm we haven't tested the coupling's effect on the formation energy against measurement, and it can differ much between functionals and between programs.", "In our tests the cohesive energies of Th to Cm missed by up to 1 eV per atom.", "A label such as Na1 counts that element's sites, in the structure's order.", "The formation energy is relative to bcc Na, α-U, α-Np and N₂ molecules.", "Our list of phases has no other structure of this formula, so none was compared.", "A partly filled 5f shell has several states in r²SCAN, and a calculation can end in one that is up to 0.1 eV per atom above the lowest, with another gap and another ranking of the magnetic orders. In our tests, r²SCAN's volumes for metals with moments on uranium, plutonium or americium ran from 6% too small to 15% too large. In our tests against measurement, r²SCAN bound U₂N₃ too strongly, by 0.12 to 0.15 eV per atom, though it had UN's formation energy right.", "The moments on neptunium are the spins alone, without the orbital moment, which opposes the spin and is usually as large or larger. The real moments on neptunium, and their order, may be quite different, and in many such metals they vanish.", "Uranium and neptunium have no stable isotopes, so this crystal is radioactive.", "r²SCAN can choose the wrong magnetic order, or give one to a crystal that really has none."], "caution": "Some of these results are doubtful; see the notes after them.", "structure": {"cell": {"a": 6.124, "b": 10.427, "c": 5.998, "beta": 110.93}, "sites": [["Na", "2a", 0, 0, 0], ["Na", "4g", 0, 0.3347, 0], ["U", "2d", 0, 0.5, 0.5], ["Np", "4h", 0, 0.167, 0.5], ["N", "4i", 0.2351, 0, 0.6812], ["N", "8j", 0.2201, 0.3385, 0.6847]], "relaxed_in": "r²SCAN", "before_relaxation": {"source": "a calculated one from the Alexandria database", "space_group": "C2/m", "cell": {"a": 6.058, "b": 10.493, "c": 6.006, "beta": 109.65}, "sites": [["Na", "2a", 0, 0, 0], ["Na", "4g", 0, 0.3329, 0], ["U", "2d", 0, 0.5, 0.5], ["Np", "4h", 0, 0.1667, 0.5], ["N", "4i", 0.232, 0, 0.6804], ["N", "8j", 0.2243, 0.3359, 0.6807]]}}, "values": {"formation_energy_eV_per_atom": -1.173, "energy_above_hull_meV_per_atom": 22, "cohesive_energy_eV_per_atom": 5.02, "band_gap_eV": 0.08, "gap_is_direct": false, "least_direct_gap_eV": 0.26, "density_g_per_cm3": 8.03, "volume_Å3_per_atom": 14.91, "magnetic_order": "ferromagnetic", "kind_of_order_is_decided_in_this_method": false, "net_moment_μB_per_formula_unit": 5.0, "formation_energy_with_spin_orbit_eV_per_atom": -1.21, "band_gap_with_spin_orbit_eV": 0.0, "dimensions_of_bonding": 3, "is_polar": false, "nearest_neighbours_Å": {"U–N": 2.19, "Np–N": 2.27, "Na–N": 2.65}, "neighbours": {"Na1": "6 N (4 at 2.65 and 2 at 2.77 Å) [NaN₆ octahedron, angles 79 to 101°]", "Na2": "6 N (2 at 2.65, 2 at 2.69 and 2 at 2.73 Å) [NaN₆ octahedron, angles 79 to 100°]", "U": "6 N (4 at 2.19 and 2 at 2.25 Å), 6 Na (2 at 3.44 and 4 at 3.46 Å) and 6 Np (2 at 3.47 and 4 at 3.52 Å) [UN₆ octahedron, angles 80 to 100°]", "Np": "6 N (2 at 2.27, 2 at 2.28 and 2 at 2.35 Å), 6 Na (2 at 3.44 and 4 at 3.47 Å), 3 U (1 at 3.47 and 2 at 3.52 Å) and 3 Np (1 at 3.48 and 2 at 3.52 Å) [NpN₆ octahedron, angles 76 to 102°]", "N1": "1 U at 2.25 Å, 2 Np at 2.27 Å and 3 Na (2 at 2.65 and 1 at 2.77 Å)", "N2": "1 U at 2.19 Å, 2 Np at 2.28 and 2.35 Å and 3 Na (1 at 2.65, 1 at 2.69 and 1 at 2.73 Å)"}, "shortest_distances_of_other_pairs_Å": {"Na–Na": 3.45}, "lowest_mixture_of_other_formulas": [{"formula": "NaNpN2", "space_group": "C2/m", "share_of_atoms": 0.667, "formation_energy_eV_per_atom": -1.157, "structure_is_from": "OQMD"}, {"formula": "NaUN2", "space_group": "R-3m", "share_of_atoms": 0.333, "formation_energy_eV_per_atom": -1.274, "structure_is_from": "Alexandria"}], "energy_above_that_mixture_meV_per_atom": 22}, "notes_on_the_results": {"notes": ["The hull is built from a list of measured and predicted phases of these elements, in the same method. Most of those were relaxed by a learned potential and then loosely by DFT, which in a few left the potential's cell as it was. Where a further search of such a phase's structure and magnetic order ended lower and lowers the hull, that result counts.", "Through its 6 N, each Na shares edges with 6 Na, 2 U and 4 Np, and corners with 2 U and 4 Np. Through its 6 N, U shares edges with 6 Na and 6 Np, and corners with 6 Na. Through its 6 N, Np shares edges with 6 Na, 3 U and 3 Np, and corners with 6 Na.", "The magnetic order is undecided, since the lowest states are too close to rank with confidence.", "The band gap is indirect, from the zone-boundary point k = (0, 1, 0) to Γ. Both edges of the gap belong to the majority spin. The least direct gap within one spin lies at Γ. r²SCAN puts the filled 5f levels of neptunium too high and the empty ones too low, so the real gap may be much wider than r²SCAN's. Here k is in the reciprocal axes of the conventional cell.", "With spin–orbit coupling any gap is at most 0.05 eV."]}, "run_times": {"relaxation_and_ground_state": ["The learned potential PET-OMat, first guess at the structure, which DFT may not use (12 atoms): 11 s on 4 vCPUs (AMD EPYC).", "r²SCAN single point, 2 runs (12 atoms): 43 s (192 k-points, light settings) and 1.9 min (60 k-points, spin-polarised) on 4 vCPUs (Intel Xeon).", "r²SCAN single point, 21 runs (spin-polarised): from 54 s (12 atoms, 192 k-points, light settings) to 29 min (24 atoms, 120 k-points) on 16 vCPUs, summing to 1.7 h.", "r²SCAN single point, 3 runs (48 atoms, spin-polarised): from 7.8 min (48 k-points, light settings) to 50 min (72 k-points) on 32 vCPUs (Intel Xeon), summing to 81 min.", "r²SCAN relaxation, 4 runs (spin-polarised): from 4.0 min (12 atoms, 240 k-points, 9 steps) to 68 min (48 atoms, 60 k-points, 13 steps) on 16 vCPUs (Intel Xeon), summing to 85 min.", "r²SCAN relaxation, 3 runs (spin-polarised): from 25 min (24 atoms, 60 k-points, 14 steps) to 2.0 h (48 atoms, 36 k-points, 12 steps) on 32 vCPUs (Intel Xeon), summing to 3.6 h.", "r²SCAN single point, with its SCF unconverged, 3 runs (48 atoms, spin-polarised): from 9.7 min (72 k-points) to 20 min (72 k-points, light settings) on 16 vCPUs (Intel Xeon), summing to 46 min.", "r²SCAN relaxation, with its SCF unconverged, 3 runs (spin-polarised): from 3.5 min (24 atoms, 60 k-points) to 8.4 min (48 atoms, 36 k-points) on 16 vCPUs (Intel Xeon), summing to 18 min.", "r²SCAN single point with band energies, 3 runs (12 atoms, spin-polarised): from 57 s (180 k-points, bands at 18 k-points) to 9.0 min (576 k-points, bands at 20 k-points) on 16 vCPUs (Intel Xeon), summing to 16 min.", "r²SCAN+SOC single point with band energies (12 atoms, 180 k-points, bands at 18 k-points): 4.6 min on 16 vCPUs (Intel Xeon).", "Together these used 231 vCPU-hours."]}}